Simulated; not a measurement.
{"formula": "C22H28N2O2S2", "space_group": "C2", "property": "effective masses", "method": {"name": "r²SCAN+rVV10 without spin–orbit coupling or phonons, as the bare bands' conductivity masses, averaged over each edge's carriers at 300 K", "program": "The DFT code and BoltzTraP2 26.3.1"}, "notes": ["A carrier's mass is the harmonic mean over directions.", "The distance to the next band is the least at one k-point, among the states within 0.1 eV of the edge.", "Values are capped at 50 mₑ. A heavier mass is only rough, and the interpolation's noise can make it far too light.", "Coordinates of k are in the reciprocal axes of the conventional cell.", "The remaining notes are on the crystal's structure and ground state.", "In a crystal of molecules, the gap in r²SCAN+rVV10 was typically 35 to 45% narrower than by G₀W₀ in our tests."], "caution": "Some of these results are doubtful; see the notes after them.", "values": {"electron_mass_mₑ": 1.9, "electron_masses_by_direction_mₑ": {"along c": 0.63, "along a": "over 50", "along b": "over 50"}, "electron_density_of_states_mass_mₑ": 6.5, "effective_density_of_conduction_states_at_300_K_per_cm3": 4.2e+20, "conduction_bottom_at": "zone-boundary point k = (1, 0, −0.5)", "distance_to_the_next_conduction_band_eV": 0.53, "hole_mass_mₑ": 7.4, "hole_masses_by_direction_mₑ": {"at 25° from the normal to the ab plane": 4.2, "at 8° from [10−1]": 7.4, "along b": 29}, "hole_density_of_states_mass_mₑ": 6.8, "effective_density_of_valence_states_at_300_K_per_cm3": 4.5e+20, "valence_top_at": "zone-boundary point k = (1, 0, 0)", "distance_to_the_next_valence_band_eV": 0.02}, "structure": {"cell": {"a": 19.593, "b": 8.763, "c": 5.925, "beta": 91.25}, "sites": [["C", "4c", 0.0622, 0, 0.2536], ["C", "4c", 0.0671, 0.5429, 0.7636], ["C", "4c", 0.0851, 0.6772, 0.6556], ["C", "4c", 0.0955, 0.5087, 0.9754], ["C", "4c", 0.1315, 0.7771, 0.7586], ["C", "4c", 0.1346, 0.0521, 0.2043], ["C", "4c", 0.1419, 0.6082, 0.0772], ["C", "4c", 0.1588, 0.1872, 0.3504], ["C", "4c", 0.1608, 0.7429, 0.9688], ["C", "4c", 0.2122, 0.8483, 0.0786], ["C", "4c", 0.2351, 0.0015, 0.4146], ["H", "4c", 0.0308, 0.4647, 0.685], ["H", "4c", 0.0503, 0.8916, 0.1708], ["H", "4c", 0.0567, 0.9855, 0.4359], ["H", "4c", 0.0638, 0.7039, 0.4898], ["H", "4c", 0.0808, 0.4046, 0.0607], ["H", "4c", 0.1176, 0.25, 0.4298], ["H", "4c", 0.1377, 0.0806, 0.0242], ["H", "4c", 0.1456, 0.8815, 0.6734], ["H", "4c", 0.164, 0.5827, 0.2425], ["H", "4c", 0.1893, 0.2662, 0.2502], ["H", "4c", 0.2323, 0.9277, 0.9516], ["H", "4c", 0.2217, 0.5473, 0.6811], ["H", "4c", 0.2551, 0.7814, 0.1469], ["H", "4c", 0.2461, 0.4207, 0.4583], ["O", "4c", 0.2003, 0.1199, 0.5247], ["N", "4c", 0.1834, 0.9311, 0.2673], ["S", "4c", -0.002, 0.1406, 0.1722]], "relaxed_in": "r²SCAN+rVV10", "starting_structure": "a measured one from the Crystallography Open Database"}, "ground_state": {"method": "r²SCAN+rVV10", "program": "dft", "energy_above_hull_meV_per_atom": 185, "magnetic_order": "none"}, "notes_on_the_results": {"notes": ["Electrons, whose edge lies at the zone-boundary point k = (1, 0, −0.5): 0.63 mₑ along c, 6400 along a and 9800 along b, with a harmonic mean of 1.89. Their density-of-states mass, with all bands and valleys, is 6.51 mₑ. At the edge's own wavevector, the next band lies 0.61 eV higher. Among the states within 0.1 eV of the edge, that vertical distance falls to about 0.53 eV.", "The remaining notes are on the crystal's structure and ground state.", "Its volume ends 7% smaller than in the measured structure from which it began. The calculation leaves out thermal and zero-point expansion."], "on_the_method": {"known_error": "We have no test on crystals of molecules or on bands as narrow as its holes', whose masses depend strongly on the functional, and whose real carriers often hop as small polarons."}}, "run_times": {"this_property": ["r²SCAN+rVV10 single point with band energies, 6 runs (56 atoms, 24 k-points): from 9 s (bands at 1 k-point) to 72 s (bands at 320 k-points) on 16 vCPUs, summing to 4.5 min.", "BoltzTraP2, band interpolation and Boltzmann transport (56 atoms, 3 bands, 512 irreducible k-points): 3 s on 4 vCPUs (Intel Xeon).", "Together these used 71 vCPU-minutes."]}}